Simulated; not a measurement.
{"formula": "Cs2SrBr4", "space_group": "Cmce", "property": "orbital make-up of the electronic states", "method": {"name": "r²SCAN+rVV10, with Löwdin's projections of the states", "program": "our DFT code", "known_error": "In our tests on 61 crystals, our DFT code and VASP agreed within 0.05 eV on a centre and 1 point on a share nine times in ten, but another choice of orbitals often changes a share by 10 to 60% of itself, and typically moves a centre by 0.1 eV, or by 0.3 for an early metal's d and 0.7 for a metal's p."}, "notes": ["Our DFT code projects the states on free atoms' orbitals, made orthogonal by Löwdin's method, and our own script averages over energy, so counts and shares are approximate.", "A shell's centre is the mean energy of the middle 80% of its filled states, over all its element's atoms, and its marks are the means around their 10% and 90% points. Its count includes its share of the bonds, so a formally empty shell has one too.", "Energies are from the valence-band top, and states are counted down to −17 eV. A shell may have gaps between its marks, so its centre is a mean and needn't be a level. Weight in a distant band can pull a mark far out, and the centre too.", "The shares of the highest filled and the lowest empty state are means over any states that are degenerate with them. Those within 0.3 eV can differ, since a flatter band nearby can outweigh that state.", "The empty d shell of Sr is projected on for the shares, and not for the counts.", "The empty d shell of Cs isn't projected on, so the other atoms' shares take in part of that weight.", "The d shell of Sr is wide enough to take in part of the neighbours' states, so its weight in the filled states can be too high.", "These states are calculated without spin–orbit coupling, which would split Br 4p and Cs 5p.", "The remaining notes are on the crystal's structure and ground state.", "The gap of a halide in r²SCAN+rVV10 is typically 25 to 35% too narrow, by our tests."], "caution": "Some of these results are doubtful; see the notes after them.", "values": {"filled_shells": {"Cs 5p": {"electrons_per_atom": 6.0, "centre_eV": -6.43, "lower_mark_eV": -6.5, "upper_mark_eV": -6.4}, "Br 4p": {"electrons_per_atom": 5.8, "centre_eV": -0.68, "lower_mark_eV": -1.6, "upper_mark_eV": -0.1}}, "shares_within_0.3_eV_of_the_valence_band_top_percent": {"Br 4p": 97, "Sr 4d": 1, "the rest": 2}, "shares_within_0.3_eV_of_the_conduction_band_bottom_percent": {"Sr 4d": 9, "Br 4p": 2, "the rest": 89}, "shares_of_the_highest_filled_state_percent": {"Br 4p": 98, "the rest": 1}, "shares_of_the_lowest_empty_state_percent": {"Sr 4d": 7, "the rest": 93}}, "structure": {"cell": {"a": 8.008, "b": 17.73, "c": 8.661}, "sites": [["Cs", "8f", 0, 0.1396, 0.4715], ["Sr", "4a", 0, 0, 0], ["Br", "8e", 0.25, 0.4799, 0.25], ["Br", "8f", 0, 0.1665, 0.0578]], "relaxed_in": "r²SCAN+rVV10", "starting_structure": "a calculated one from the Alexandria database"}, "ground_state": {"method": "r²SCAN+rVV10", "program": "our DFT code", "energy_above_hull_meV_per_atom": 39, "magnetic_order": "none"}, "notes_on_the_results": {"notes": ["The highest energy at which Cs 5p holds most of the states is −6.36 eV, and the next band begins 4.05 eV above that.", "The rest of the states lies in shells that aren't named, such as most elements' outer s, or in no orbital, as between the atoms. At the conduction-band bottom it is so large that the named shells are a poor description. Most metals' empty p shells aren't projected on, so their neighbours' counts and shares take in part of that weight.", "The remaining notes are on the crystal's structure and ground state.", "The crystal's relaxation began in space group Pbca with 28 atoms in the primitive cell, and ended within 0.03 Å of the higher symmetry of space group Cmce.", "Another structure of this formula, one from Alexandria in space group Pbam, lies 10 meV per atom below the crystal."]}, "run_times": {"this_property": ["Our DFT code, r²SCAN+rVV10 single point with density of states, 2 runs (14 atoms, 48 k-points, 448-point k-mesh for the density of states): 58 to 69 s each on 16 vCPUs (Intel Xeon).", "Of these, the runs added for the analysis of the shells (methods run: r²SCAN+rVV10) used 18 vCPU-minutes.", "Of these, the runs added for the analysis of the band edges (methods run: r²SCAN+rVV10) used 15 vCPU-minutes.", "A calculation may also rest on runs that weren't added for it."]}}